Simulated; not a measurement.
{"formula": "PbTi4(PO4)6", "space_group": "R-3", "property": "effective masses", "method": {"name": "r²SCAN without spin–orbit coupling or phonons, as the bare bands' conductivity masses, averaged over each edge's carriers at 300 K", "program": "The DFT code and BoltzTraP2 26.3.1"}, "notes": ["A carrier's mass is the harmonic mean over directions.", "The distance to the next band is the least at one k-point, among the states within 0.1 eV of the edge.", "Coordinates of k are in the reciprocal axes of the conventional cell.", "The remaining notes are on the crystal's structure and ground state.", "In a wide-gap oxide of Ti, V, Nb, Ta, Mo or W, the gap in r²SCAN is typically 0 to 15% below the measured edge of absorption, by our tests."], "caution": "Some of these results are doubtful; see the notes after them.", "structure": {"cell": {"a": 8.339, "c": 22.755}, "sites": [["Pb", "3a", 0, 0, 0], ["Ti", "6c", 0, 0, 0.1497], ["Ti", "6c", 0, 0, 0.3544], ["P", "18f", 0.0025, 0.2848, 0.7482], ["O", "18f", 0.0114, 0.1878, 0.0916], ["O", "18f", 0.0171, 0.8205, 0.1945], ["O", "18f", 0.0693, 0.217, 0.3999], ["O", "18f", 0.0755, 0.2174, 0.6979]], "relaxed_in": "r²SCAN", "starting_structure": "a calculated one from the Materials Project"}, "values": {"electron_mass_mₑ": 18, "electron_masses_by_direction_mₑ": {"in the ab plane": 31, "along c": 10}, "electron_density_of_states_mass_mₑ": 23, "effective_density_of_conduction_states_at_300_K_per_cm3": 2.7e+21, "conduction_bottom_at": "near k = (0.13, 0.32, 1.34)", "distance_to_the_next_conduction_band_eV": 0.0, "hole_mass_mₑ": 12, "hole_masses_by_direction_mₑ": {"in the ab plane": 14, "along c": 8.8}, "hole_density_of_states_mass_mₑ": 15, "effective_density_of_valence_states_at_300_K_per_cm3": 1.5e+21, "valence_top_at": "zone-boundary point k = (0, 0, 1.5)", "distance_to_the_next_valence_band_eV": 0.0}, "ground_state": {"method": "r²SCAN", "program": "dft", "energy_above_hull_meV_per_atom": 0, "magnetic_order": "none"}, "notes_on_the_results": {"notes": ["The conduction band comes within 0.02 eV of its bottom at the zone-boundary point k = (0, 0, 1.5) too."], "on_the_method": {"known_error": "We have no test on bands as narrow as its electrons' and holes', whose masses depend strongly on the functional, and whose real carriers often hop as small polarons."}}, "run_times": {"this_property": ["r²SCAN single point with band energies, 5 runs (35 atoms, 25 k-points): from 9 s (bands at 23 k-points) to 83 s (bands at 320 k-points) on 16 vCPUs (AMD EPYC), summing to 3.4 min.", "r²SCAN single point with band energies (35 atoms, 25 k-points, bands at 1 k-point): 13 s on 4 vCPUs (AMD EPYC).", "BoltzTraP2, band interpolation and Boltzmann transport (35 atoms, 21 bands, 242 irreducible k-points): 10 s on 4 vCPUs (AMD EPYC).", "Together these used 56 vCPU-minutes."]}}